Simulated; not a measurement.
{"material": "amorphous SiO₂/largely crystalline HfO₂ with an oxide layer of 75% Ra and 25% Ta", "family": "dipole layers between amorphous silica and largely crystalline hafnia", "design": {"dopant": "Ra", "codopant": "Ta", "share": 25}, "added_cations_1e14_per_cm2": {"Ra": 5.44, "Ta": 1.81}, "method": "Learned potentials made this structure. NEP89 quenched the two films, and PET-MAD relaxed them, and then, with every mass set to 25 u, melted the middle of the stack at 5000 K, held it at 3200 K for 4.5 ps, cooled it to 1400 K in 9 ps and then to 100 K, and relaxed it. r²SCAN at 500 eV (PAW, Γ point, dipole correction) then relaxed it for up to 12 steps, towards 0.12 eV/Å. Atoms tagged 0 stayed where the potentials put them, and those tagged 2 moved as one body. The undoped stacks' and crystalline oxides' values were calculated beforehand in the DFT code, with the same PAW files. A threshold shift is the vacuum step of a blank, which is the same stack with a layer of HfO₂, less this stack's.", "check_against_measurements": "This method missed its check: for six elements, differences between mean shifts were 0.32 V off, where 0.25 was allowed and predicting no change gives 0.44. That supports a large change's direction, and not its size. The other quantities are unchecked. No measured shift was compared for Ra.", "limits": "There is no silicon channel, gate metal or fixed charge, and the layer was put at the interface by hand. The potentials have no explicit long-range electrostatics. PET-MAD's energies favour large dipoles more than r²SCAN's do, so it probably exaggerates differences between layers. The slab's free faces can set its gap. The melt's height is fixed by an assumed volume for each oxide, which the added thickness mostly repeats.", "note": "This is one small glass. Its step scatters from glass to glass by 0.6 to 1.2 V, depending on the layer, so only the mean of many is a prediction. A state's shares are as the DFT code divides it among the atoms, and another division would give other shares.", "zero_of_the_shifts": "The blank only adds HfO₂ to HfO₂, which should shift nothing, yet its vacuum step lies 0.26 ± 0.05 V from that of the stack with no layer, for an unknown cause. So the zero of these shifts is unsure by about that much, and those from the blank were mostly more negative than the measured ones.", "threshold_shift_of_all_cells_V": {"mean": -0.951, "standard_error": 0.089, "cells": 128, "mean_from_the_stack_with_no_layer": -0.686}, "r2SCAN": {"vacuum_step_hafnia_less_silica_eV": -0.446, "slab_gap_eV": 3.728, "highest_filled_state_shares": {"O": 0.95, "Si": 0.0, "Hf": 0.05, "Ra": 0.0, "Ta": 0.0}, "lowest_empty_state_shares": {"O": 0.57, "Si": 0.02, "Hf": 0.15, "Ra": 0.21, "Ta": 0.05}, "threshold_shift_V": -0.645, "largest_force_left_eV_per_angstrom": 0.094, "dopants": {"Ra": {"effective_coordination_number": 6.18, "oxygen_bond_angstrom": 2.845, "share_of_its_oxygens_on_Si": 0.13, "share_of_its_oxygens_on_Hf": 0.9}, "Ta": {"effective_coordination_number": 5.01, "oxygen_bond_angstrom": 1.941, "share_of_its_oxygens_on_Si": 0.09, "share_of_its_oxygens_on_Hf": 0.82}}, "Si_O_Si_bridges": 45, "oxygens_on_one_Si": 6, "O_O_bonds": 0}, "structure_from_the_learned_potentials": {"cell_angstrom": [10.5, 10.5, 30.0], "elements": "O O O Si O O Si Si O O O O O O Si O O Si Si O O O Si O O Si Si Si Si O O O Si Si O O O O O O O O O Si O Si O O O O O O Si Si Si O Si O Si O Si O O Si O Si Si O O O O O O O Hf Hf O O O Hf O O O Hf O Hf Hf O O O O Hf O Hf O O Hf O Hf O Hf O O Hf O Hf O O O O O O Hf O O O O Hf Hf Hf O O O O O Hf O Hf O O O Hf Hf Hf O O Hf O Hf O O O O O Ra O O Ra Ra Ra O O O O O Ta O Ta Ra Ra O O O", "tags": "0101010001001100011110011111000000101000011100110011001110000000111100112121111221111222211111112111122221221222211122112221111212112112212211211111111111111111111", "positions_angstrom": [[1.491, 1.993, 8.929], [2.603, 3.925, 10.581], [9.067, 2.102, 5.423], [6.018, 9.611, 10.95], [9.126, 8.83, 7.581], [4.041, 3.947, 18.436], [10.117, 4.784, 8.305], [3.852, 3.66, 6.592], [1.049, 8.034, 7.648], [5.276, 8.347, 10.287], [8.272, 7.332, 5.58], [5.706, 0.946, 8.15], [7.483, 2.026, 10.001], [0.248, 10.188, 8.922], [5.2, 6.271, 7.207], [8.322, 10.027, 5.386], [3.523, 3.583, 8.152], [0.745, 0.852, 9.878], [2.355, 3.446, 12.119], [2.806, 9.436, 13.047], [8.9, 7.61, 12.523], [2.605, 4.09, 5.68], [10.39, 8.672, 8.583], [1.754, 0.108, 10.918], [10.492, 5.831, 11.848], [8.523, 1.986, 11.25], [7.334, 10.34, 13.34], [10.161, 4.311, 11.437], [1.323, 4.971, 6.054], [8.034, 4.657, 5.777], [4.728, 7.453, 6.201], [4.507, 6.543, 8.654], [7.152, 0.854, 8.901], [3.943, 8.838, 6.497], [2.795, 8.17, 10.464], [4.949, 4.838, 6.502], [10.166, 4.445, 9.842], [9.481, 3.463, 7.601], [6.614, 1.457, 5.704], [8.233, 0.871, 7.682], [0.058, 4.29, 5.315], [8.32, 9.529, 14.348], [3.122, 2.044, 12.437], [3.989, 7.965, 9.35], [1.112, 4.947, 7.682], [1.286, 8.006, 6.035], [9.954, 1.453, 10.68], [3.974, 1.882, 9.986], [4.82, 10.1, 6.07], [6.773, 6.34, 7.468], [8.741, 3.545, 11.799], [10.04, 7.771, 9.922], [9.26, 3.594, 5.984], [5.319, 1.043, 6.56], [2.849, 2.841, 9.367], [7.125, 10.036, 9.839], [4.519, 1.816, 11.513], [9.29, 6.03, 7.665], [9.034, 8.709, 5.956], [0.013, 8.662, 5.307], [8.076, 6.075, 6.584], [2.578, 8.879, 5.646], [1.52, 6.485, 5.557], [8.101, 0.973, 6.059], [6.767, 9.2, 12.32], [2.137, 9.178, 11.609], [10.13, 7.404, 11.516], [0.792, 8.375, 12.103], [3.565, 8.89, 8.076], [4.25, 2.17, 6.164], [2.781, 5.216, 16.227], [8.039, 1.068, 12.518], [7.094, 5.525, 23.987], [9.085, 7.669, 19.189], [4.382, 5.762, 24.087], [9.692, 9.126, 17.609], [0.116, 8.878, 15.669], [3.166, 1.032, 18.208], [3.194, 6.981, 14.285], [4.499, 1.859, 24.126], [8.406, 0.41, 24.129], [7.569, 4.829, 17.785], [6.845, 4.237, 20.553], [10.106, 8.696, 20.64], [0.946, 8.539, 18.469], [7.164, 7.452, 23.3], [1.6, 3.718, 22.518], [5.46, 7.475, 24.52], [0.18, 3.642, 24.106], [2.865, 8.095, 16.647], [8.232, 7.922, 16.529], [5.997, 3.661, 18.716], [0.656, 2.74, 19.055], [9.976, 1.389, 20.106], [8.558, 1.452, 21.7], [0.648, 6.807, 14.471], [9.756, 9.233, 23.922], [2.313, 4.248, 20.695], [4.273, 0.183, 20.089], [1.022, 7.296, 20.857], [7.086, 0.819, 18.693], [8.222, 8.21, 24.693], [8.509, 6.335, 22.156], [9.372, 5.262, 23.68], [5.889, 2.109, 22.693], [7.077, 6.067, 16.346], [2.913, 2.269, 23.044], [5.092, 5.549, 22.272], [6.441, 2.299, 17.265], [2.528, 5.175, 23.524], [3.177, 0.151, 24.286], [8.681, 9.166, 22.211], [6.584, 4.031, 22.538], [5.369, 6.521, 17.73], [3.598, 9.746, 21.892], [2.851, 1.414, 20.767], [10.455, 6.922, 24.166], [4.372, 9.089, 23.756], [6.797, 9.494, 16.019], [4.268, 6.695, 16.0], [4.829, 3.81, 24.601], [5.69, 0.17, 24.246], [8.217, 3.449, 23.585], [8.488, 2.27, 19.006], [5.416, 1.907, 19.549], [2.626, 2.793, 19.355], [2.56, 10.362, 15.782], [9.583, 1.954, 23.463], [8.985, 10.165, 19.427], [0.404, 0.504, 24.074], [5.892, 9.898, 17.724], [2.031, 8.63, 14.759], [7.026, 0.269, 22.62], [9.269, 7.661, 14.538], [0.703, 10.348, 20.76], [3.075, 7.502, 23.982], [1.886, 0.373, 22.553], [5.047, 0.279, 11.499], [1.492, 6.98, 22.775], [5.997, 8.923, 22.353], [0.459, 2.097, 21.901], [0.24, 5.234, 22.165], [1.034, 8.949, 22.889], [6.346, 10.372, 20.446], [9.48, 2.361, 16.245], [5.526, 2.906, 12.078], [0.523, 0.314, 17.64], [4.327, 2.097, 15.543], [6.102, 5.344, 12.644], [2.768, 6.533, 19.101], [6.256, 0.335, 14.488], [8.332, 5.91, 14.8], [5.575, 5.165, 15.325], [2.889, 4.535, 13.197], [3.505, 9.156, 19.073], [2.235, 9.906, 17.652], [0.737, 3.366, 12.198], [1.812, 5.303, 14.637], [9.402, 4.987, 19.826], [6.48, 7.747, 19.763], [5.885, 7.808, 15.404], [0.706, 3.924, 14.984], [8.286, 0.072, 16.982]]}, "structure_after_r2SCAN": {"cell_angstrom": [10.5, 10.5, 30.0], "elements": "O O O Si O O Si Si O O O O O O Si O O Si Si O O O Si O O Si Si Si Si O O O Si Si O O O O O O O O O Si O Si O O O O O O Si Si Si O Si O Si O Si O O Si O Si Si O O O O O O O Hf Hf O O O Hf O O O Hf O Hf Hf O O O O Hf O Hf O O Hf O Hf O Hf O O Hf O Hf O O O O O O Hf O O O O Hf Hf Hf O O O O O Hf O Hf O O O Hf Hf Hf O O Hf O Hf O O O O O Ra O O Ra Ra Ra O O O O O Ta O Ta Ra Ra O O O", "tags": "0101010001001100011110011111000000101000011100110011001110000000111100112121111221111222211111112111122221221222211122112221111212112112212211211111111111111111111", "positions_angstrom": [[1.491, 1.993, 8.929], [2.562, 3.945, 10.54], [9.067, 2.102, 5.423], [6.033, 9.656, 10.972], [9.126, 8.83, 7.581], [4.739, 3.977, 18.267], [10.117, 4.784, 8.305], [3.852, 3.66, 6.592], [1.049, 8.034, 7.648], [5.235, 8.423, 10.296], [8.272, 7.332, 5.58], [5.706, 0.946, 8.15], [7.522, 2.057, 9.947], [0.224, 10.183, 8.939], [5.2, 6.271, 7.207], [8.322, 10.027, 5.386], [3.523, 3.583, 8.152], [0.754, 0.861, 9.87], [2.424, 3.51, 12.107], [2.922, 9.404, 12.895], [8.912, 7.56, 12.434], [2.605, 4.09, 5.68], [10.39, 8.672, 8.583], [1.794, 0.129, 10.872], [10.598, 5.854, 11.796], [8.554, 2.035, 11.208], [7.488, 10.345, 13.302], [10.244, 4.326, 11.436], [1.323, 4.971, 6.054], [8.034, 4.657, 5.777], [4.728, 7.453, 6.201], [4.507, 6.543, 8.654], [7.152, 0.854, 8.901], [3.943, 8.838, 6.497], [2.74, 8.125, 10.399], [4.949, 4.838, 6.502], [10.172, 4.446, 9.836], [9.481, 3.463, 7.601], [6.614, 1.457, 5.704], [8.233, 0.871, 7.682], [0.058, 4.29, 5.315], [8.6, 9.579, 14.197], [3.21, 2.128, 12.431], [3.986, 7.967, 9.352], [1.112, 4.947, 7.682], [1.286, 8.006, 6.035], [9.992, 1.508, 10.657], [4.023, 1.944, 9.999], [4.82, 10.1, 6.07], [6.773, 6.34, 7.468], [8.798, 3.586, 11.778], [10.035, 7.72, 9.859], [9.26, 3.594, 5.984], [5.319, 1.043, 6.56], [2.854, 2.841, 9.375], [7.138, 10.039, 9.83], [4.613, 1.918, 11.525], [9.29, 6.03, 7.665], [9.034, 8.709, 5.956], [0.013, 8.662, 5.307], [8.076, 6.075, 6.584], [2.578, 8.879, 5.646], [1.52, 6.485, 5.557], [8.101, 0.973, 6.059], [6.817, 9.227, 12.313], [2.138, 9.178, 11.533], [10.157, 7.403, 11.454], [0.747, 8.46, 12.019], [3.565, 8.89, 8.076], [4.25, 2.17, 6.164], [3.194, 5.344, 16.178], [8.091, 1.086, 12.433], [7.803, 5.548, 23.86], [9.634, 7.738, 19.034], [5.091, 5.786, 23.96], [10.172, 9.19, 17.499], [0.491, 8.988, 15.552], [3.738, 1.123, 18.028], [3.566, 7.075, 14.2], [5.208, 1.883, 23.999], [9.115, 0.434, 24.002], [8.13, 4.901, 17.655], [7.533, 4.292, 20.44], [10.792, 8.715, 20.445], [1.436, 8.641, 18.39], [7.873, 7.476, 23.174], [2.309, 3.742, 22.391], [6.17, 7.498, 24.393], [0.889, 3.666, 23.979], [3.314, 8.198, 16.554], [8.65, 7.99, 16.408], [6.685, 3.654, 18.631], [1.34, 2.83, 18.964], [10.66, 1.434, 19.966], [9.258, 1.471, 21.587], [0.99, 6.92, 14.389], [10.466, 9.256, 23.795], [3.064, 4.292, 20.59], [4.934, 0.173, 19.929], [1.669, 7.31, 20.733], [7.735, 0.824, 18.648], [8.932, 8.234, 24.566], [9.218, 6.359, 22.029], [10.081, 5.285, 23.554], [6.598, 2.132, 22.566], [7.5, 6.144, 16.292], [3.622, 2.292, 22.918], [5.801, 5.573, 22.145], [7.101, 2.32, 17.174], [3.237, 5.198, 23.397], [3.886, 0.175, 24.159], [9.39, 9.189, 22.085], [7.293, 4.054, 22.412], [5.883, 6.698, 17.574], [4.301, 9.774, 21.765], [3.539, 1.427, 20.622], [11.164, 6.945, 24.04], [5.081, 9.112, 23.629], [7.186, 9.566, 16.008], [4.713, 6.805, 15.846], [5.538, 3.833, 24.474], [6.399, 0.193, 24.12], [8.926, 3.473, 23.458], [9.091, 2.331, 18.963], [6.047, 1.932, 19.461], [3.323, 2.846, 19.255], [2.985, 10.448, 15.674], [10.292, 1.978, 23.336], [9.587, 10.237, 19.321], [1.113, 0.528, 23.947], [6.368, 9.974, 17.749], [2.396, 8.735, 14.726], [7.735, 0.293, 22.494], [9.586, 7.752, 14.429], [1.353, 10.386, 20.637], [3.784, 7.526, 23.855], [2.595, 0.396, 22.426], [5.135, 0.374, 11.504], [2.201, 7.003, 22.648], [6.706, 8.947, 22.226], [1.161, 2.131, 21.767], [0.938, 5.236, 22.035], [1.743, 8.972, 22.762], [6.993, 10.392, 20.358], [9.909, 2.487, 16.337], [5.64, 2.998, 12.056], [1.021, 0.422, 17.598], [4.806, 2.323, 15.626], [6.567, 5.47, 12.676], [3.343, 6.559, 18.907], [6.512, 0.354, 14.515], [8.685, 6.004, 14.673], [5.988, 5.231, 15.259], [3.018, 4.655, 13.073], [3.968, 9.233, 18.968], [2.74, 10.015, 17.563], [0.803, 3.396, 12.227], [2.15, 5.427, 14.614], [10.096, 5.079, 19.702], [7.07, 7.67, 19.758], [6.305, 7.916, 15.242], [1.011, 4.107, 15.027], [8.758, 0.095, 16.883]]}, "run_times": ["melt and quench of 2 cells with the learned potential PET-MAD, 64 runs (163 atoms): 2,093 to 5,482 s each on 4 vCPUs (AMD EPYC, Intel Xeon).", "r²SCAN relaxation, 128 runs (163 atoms): 359 to 2,235 s each on 16 vCPUs (AMD EPYC, Intel Xeon).", "HSE06 single point, 4 runs (163 atoms): 521 to 1,198 s each on 16 vCPUs (AMD EPYC, Intel Xeon)."]}